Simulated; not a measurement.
{"formula": "Ca3Al2Si2", "space_group": "Immm", "property": "surface energy and work function", "of": {"face": "(0 1 1)", "terminations": ["Ca, with Si at 0.75 Å beneath it as cut", "Ca, with Ca at 0.82 Å and Si at 1.57 Å beneath it as cut"]}, "method": {"name": "r²SCAN on a slab", "program": "dft", "known_error": "In our r²SCAN tests, work functions were 0.2 eV too low on average and up to 0.7 (37 faces of 16 crystals), and five elements' mean surface energies within 21% of measurement; compounds' are untested."}, "notes": ["The surface stress is rough: in our test on one face of a metal, it went from 0.8 to 1.9 N/m with the mesh and the thickness.", "The slab's two sides differ, so its energy and stress are their means, and any pair of numbers is in the order of the terminations.", "The slab is bare and stoichiometric. A learned potential (PET-OMat) chose its cut and starting positions, from which r²SCAN relaxed it, with its middle held. A reconstruction may have been missed, and no other thickness was tried."], "values": {"mean_surface_energy_J_per_m2": 0.99, "work_function_eV": [2.69, 3.05], "mean_tensile_surface_stress_averaged_over_directions_N_per_m": 0.2, "outer_atoms_move_out_from_slab_middle_A": [{"Ca": -0.3}, {"Ca": -0.22}]}, "structure": {"cell": {"a": 4.084, "b": 4.547, "c": 18.457}, "sites": [["Ca", "2a", 0, 0, 0], ["Ca", "4j", 0.5, 0, 0.1864], ["Al", "4i", 0, 0, 0.4314], ["Si", "4j", 0.5, 0, 0.3562]], "relaxed_in": "r²SCAN", "starting_structure": "a measured one from the Crystallography Open Database", "slab": {"atoms": 28, "thickness_A": 17.7, "surface_cell": {"a": 4.08, "b": 9.72, "gamma": 77.9}}}, "ground_state": {"method": "r²SCAN", "program": "dft", "energy_above_hull_meV_per_atom": 6, "magnetic_order": "none"}, "notes_on_the_results": {"notes": ["The cut breaks 15.5 Ca–Al (3.15 to 3.31 Å), 15.5 Ca–Si (3.16 to 3.50 Å) and 10.3 Ca–Ca (3.85 to 4.00 Å) bonds per nm², for the two new faces together.", "Another cut of this face gives 0.99 J/m²."]}, "run_times": {"this_property": ["The learned potential PET-OMat, first guess at the structure, which DFT may not use (7 atoms): 9 s on 4 vCPUs (AMD EPYC).", "The learned potential PET-OMat, screening and relaxations of candidate slabs, 3 runs (at most 112 atoms): from 30 s (1 face) to 2.3 min (13 faces) on 16 vCPUs, summing to 3.3 min.", "r²SCAN relaxation in a fixed cell (14 atoms, 72 k-points, cell with vacuum, 4 steps): 3 s on one H100 GPU.", "r²SCAN relaxation in a fixed cell, 3 runs (cell with vacuum): from 33 s (28 atoms, 36 k-points, 5 steps) to 95 s (56 atoms, 18 k-points, 6 steps) on 16 vCPUs, summing to 3.1 min.", "r²SCAN single point, 2 runs: 29 s (14 atoms, 168 k-points, cell with vacuum) and 44 s (7 atoms, 1,344 k-points) on 4 vCPUs (AMD EPYC).", "r²SCAN single point, 6 runs: from 24 s (7 atoms, 1,260 k-points) to 2.0 min (56 atoms, 42 k-points, cell with vacuum) on 16 vCPUs (Intel Xeon), summing to 6.6 min.", "Together these used 3.6 vCPU-hours and 3 s of an H100.", "These runs were for 4 cuts of its faces together."]}}